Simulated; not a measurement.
{"formula": "MnNbS4", "space_group": "C2/m", "property": "electric field gradients and quadrupole couplings", "method": {"name": "r²SCAN+rVV10", "program": "dft", "known_error": "In our tests on 74 crystals, none a known magnet or with a U, 83 quadrupole couplings lay typically 10% from the measured ones, but small ones can be far off, and in four salts with nearly degenerate d orbitals Fe's Mössbauer splittings were mostly 1.6 to 3 times too large."}, "notes": ["The gradients are for atoms at rest. Vzz is the tensor's principal value of largest size. A coupling is the size of eQVzz/h, for the isotope's tabulated quadrupole moment Q (Stone, IAEA, INDC(NDS)-0833, 2021). A site's number counts its element's sites in the structure's order.", "The gradients are those of the magnetic state, whose order, uneven filling of the orbitals or slight distortion can give a site a gradient or an asymmetry that the structure's symmetry forbids. Where it makes a site's atoms differ, the largest is given. An NQR line leaves out the hyperfine field of that order, which would split it.", "The remaining notes are on the crystal's structure and ground state.", "Without a U, r²SCAN+rVV10 can turn an insulating sulfide or selenide with moments into a metal, as r²SCAN did GaV₄S₈ in our tests, though most such metals had no gap in HSE06 either.", "r²SCAN+rVV10 can give a metal moments that are too large, or that the real one lacks, and can choose the wrong order."], "caution": "Some of these results are doubtful; see the notes after them.", "structure": {"cell": {"a": 12.9, "b": 3.441, "c": 5.93, "beta": 117.79}, "sites": [["Mn", "2a", 0, 0, 0], ["Nb", "2d", 0, 0.5, 0.5], ["S", "4i", 0.1246, 0, 0.4469], ["S", "4i", 0.3782, 0, 0.041]], "relaxed_in": "r²SCAN+rVV10", "starting_structure": "a calculated one from the Alexandria database"}, "values": {"sites": {"Mn": {"Vzz_1e21_V_per_m2": 2.26, "asymmetry": 0.11, "isotope": "55Mn", "quadrupole_coupling_size_MHz": 18.1, "highest_NQR_line_MHz": 5.41}, "Nb": {"Vzz_1e21_V_per_m2": 5.79, "asymmetry": 0.29, "Vzz_axis": "along b", "isotope": "93Nb", "quadrupole_coupling_size_MHz": 44.8, "highest_NQR_line_MHz": 7.42}, "S1": {"Vzz_1e21_V_per_m2": 5.65, "asymmetry": 0.28, "isotope": "33S", "quadrupole_coupling_size_MHz": 9.48, "highest_NQR_line_MHz": 4.8}, "S2": {"Vzz_1e21_V_per_m2": -7.21, "asymmetry": 0.29, "isotope": "33S", "quadrupole_coupling_size_MHz": 12.1, "highest_NQR_line_MHz": 6.13}}}, "ground_state": {"method": "r²SCAN+rVV10", "program": "dft", "energy_above_hull_meV_per_atom": 74, "magnetic_order": "ferromagnetic"}, "notes_on_the_results": {"notes": ["By Löwdin's projections, Nb's d orbitals hold 3.83 electrons, and dxy + dx²−y² − (dxz + dyz)/2 − dz² is +0.04, with z along the axis of Vzz. These counts move charge from anions to cations, so they compare only between sites with like neighbours, and to about 0.03 electron. A positive imbalance makes Vzz more positive, but uneven p orbitals, which aren't counted, often outweigh it.", "At Mn, S1 and S2, a coarser mesh of k-points may change the gradient by up to a quarter, or by 0.04 × 10²¹ V/m² where it is small."]}, "run_times": {"this_property": ["r²SCAN+rVV10 single point with electric field gradients, 2 runs (6 atoms, spin-polarised): 42 s (1,728 k-points) and 57 s (3,645 k-points) on 16 vCPUs (AMD EPYC).", "r²SCAN+rVV10 single point (6 atoms, 784 k-points, spin-polarised): 18 s on 16 vCPUs (AMD EPYC).", "Together these used 31 vCPU-minutes."]}}